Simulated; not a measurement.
{"material": "amorphous Y₀.₉B₀.₁O₁.₅ on GaN", "family": "amorphous insulators on GaN and silicon carbide", "design": {"channel": "GaN", "host": "Y", "guest": "B", "share": 0.1, "nitrogen": 0}, "what": "one periodic stack of amorphous Y₀.₉B₀.₁O₁.₅ and GaN(0001), with two interfaces", "formula": "Ga120Y38B4H18N120O72", "method": "Quenched from the melt with the learned potential PET-MAD, and partly relaxed in r²SCAN with the channel's inner planes held. The barriers use this stack's line-up, HSE06 edges for the channel, and dielectric-dependent PBE0 edges for the vibrating glass. The channel is two mirrored halves, whose backs are capped with hydrogen and face each other across a gap.", "check_against_measurements": {"summary": "Barriers for holes were compared with 18 photoemission values from three groups, mostly of simple oxides on GaN. A change of insulator within one group's values was 0.63 eV off, against 1.03 eV for predicting no change, but among the metal oxides alone it was hardly better than predicting no change. Barriers for electrons failed the same check (1.6 eV off, no better than no change), and oxynitrides, the interface's own dipole and the other properties are unchecked.", "properties": {"barrier for holes": {"bar": "missed, with an error in a change of 0.63 eV, where 0.5 was allowed and predicting no change gives 1.03", "least_change_taken_as_resolved": "0.65 eV"}}, "failed": {"barrier for electrons": "an error in a change of 1.63 eV, against a bar of 0.50 and 1.60 for predicting no change"}}, "known_limit": "Against 12 measured cases on GaN and SiC, ten of this method's conduction edges were within about 0.8 eV, as often high as low. MgO's was about 3 eV too low, and that of an oxide of Al and Ti 1.5 eV too high. So a change in the barrier for electrons between insulators was no better than predicting none.", "caveats": ["By our own rule, a cell is partly crystallised if its cations' strongest Bragg peak is over half a perfect crystal's. Glassy ones have 0.15 to 0.4 of it, and some lie between.", "The hybrid's gaps of these glasses can miss those of real films by about 2 eV either way. Silica's is 9.9 eV against a measured 8.9 (Afanas'ev and Stesmans, 2000), and MgO's barriers on GaN are 2.3 eV for holes and 0.1 for electrons, against a measured 1.2 and 2.8 (Supardan and colleagues, 2019)."], "quench_ps": 13.8, "partly_crystallised": false, "strongest_bragg_peak_of_the_cations": 0.343, "barriers_ev": {"electrons": 0.639, "holes": 2.154}, "r2scan_gap_at_one_k_point_ev": 2.118, "largest_force_left_ev_angstrom": 0.532, "structure_from_learned_potential": {"lattice_angstrom": [[9.567, 5.524, 0.0], [-9.567, 5.524, 0.0], [0.0, 0.0, 46.761]], "sites_fractional": [["Ga", 0.0138, 0.5072, 0.6014], ["Ga", 0.1621, 0.838, 0.5996], ["Ga", 0.9995, 0.9996, 0.6047], ["Ga", 0.1578, 0.3226, 0.6005], ["Ga", 0.3379, 0.663, 0.5985], ["Ga", 0.3484, 0.1689, 0.6013], ["Ga", 0.4896, 0.4962, 0.5978], ["Ga", 0.6735, 0.8293, 0.5985], ["Ga", 0.4965, 0.9849, 0.5996], ["Ga", 0.6707, 0.3338, 0.5995], ["Ga", 0.824, 0.6559, 0.6017], ["Ga", 0.8276, 0.165, 0.6006], ["N", 0.1736, 0.6746, 0.5864], ["N", 0.3355, 0.9976, 0.5863], ["N", 0.1716, 0.1602, 0.5886], ["N", 0.3213, 0.4909, 0.5846], ["N", 0.5055, 0.8273, 0.5849], ["N", 0.5054, 0.3357, 0.5858], ["N", 0.6625, 0.6574, 0.5851], ["N", 0.8391, 0.0035, 0.587], ["N", 0.6589, 0.1608, 0.5865], ["N", 0.8406, 0.4987, 0.5871], ["N", 0.99, 0.8295, 0.588], ["N", 0.9959, 0.3325, 0.5867], ["Ga", 0.1674, 0.6677, 0.5447], ["Ga", 0.3338, 1.0, 0.5447], ["Ga", 0.1672, 0.1651, 0.5459], ["Ga", 0.3313, 0.4986, 0.5438], ["Ga", 0.5008, 0.8327, 0.5438], ["Ga", 0.5006, 0.3332, 0.5444], ["Ga", 0.6665, 0.6652, 0.5441], ["Ga", 0.8353, 0.0011, 0.5452], ["Ga", 0.6656, 0.1658, 0.5447], ["Ga", 0.8349, 0.5003, 0.5451], ["Ga", 0.9978, 0.8332, 0.5456], ["Ga", 0.9995, 0.3336, 0.545], ["N", 0.0, 0.5, 0.5308], ["N", 0.1667, 0.8333, 0.5308], ["N", 0.0, 0.0, 0.5308], ["N", 0.1667, 0.3333, 0.5308], ["N", 0.3333, 0.6667, 0.5308], ["N", 0.3333, 0.1667, 0.5308], ["N", 0.5, 0.5, 0.5308], ["N", 0.6667, 0.8333, 0.5308], ["N", 0.5, 0.0, 0.5308], ["N", 0.6667, 0.3333, 0.5308], ["N", 0.8333, 0.6667, 0.5308], ["N", 0.8333, 0.1667, 0.5308], ["Ga", 0.0, 0.5, 0.4889], ["Ga", 0.1667, 0.8333, 0.4889], ["Ga", 0.0, 0.0, 0.4889], ["Ga", 0.1667, 0.3333, 0.4889], ["Ga", 0.3333, 0.6667, 0.4889], ["Ga", 0.3333, 0.1667, 0.4889], ["Ga", 0.5, 0.5, 0.4889], ["Ga", 0.6667, 0.8333, 0.4889], ["Ga", 0.5, 0.0, 0.4889], ["Ga", 0.6667, 0.3333, 0.4889], ["Ga", 0.8333, 0.6667, 0.4889], ["Ga", 0.8333, 0.1667, 0.4889], ["N", 0.1667, 0.6667, 0.4752], ["N", 0.3333, 1.0, 0.4752], ["N", 0.1667, 0.1667, 0.4752], ["N", 0.3333, 0.5, 0.4752], ["N", 0.5, 0.8333, 0.4752], ["N", 0.5, 0.3333, 0.4752], ["N", 0.6667, 0.6667, 0.4752], ["N", 0.8333, 1.0, 0.4752], ["N", 0.6667, 0.1667, 0.4752], ["N", 0.8333, 0.5, 0.4752], ["N", 0.0, 0.8333, 0.4752], ["N", 1.0, 0.3333, 0.4752], ["Ga", 0.1667, 0.6667, 0.4334], ["Ga", 0.3333, 1.0, 0.4334], ["Ga", 0.1667, 0.1667, 0.4334], ["Ga", 0.3333, 0.5, 0.4334], ["Ga", 0.5, 0.8333, 0.4334], ["Ga", 0.5, 0.3333, 0.4334], ["Ga", 0.6667, 0.6667, 0.4334], ["Ga", 0.8333, 1.0, 0.4334], ["Ga", 0.6667, 0.1667, 0.4334], ["Ga", 0.8333, 0.5, 0.4334], ["Ga", 0.0, 0.8333, 0.4334], ["Ga", 1.0, 0.3333, 0.4334], ["N", 0.0, 0.5, 0.4197], ["N", 0.1667, 0.8333, 0.4197], ["N", 0.0, 0.0, 0.4197], ["N", 0.1667, 0.3333, 0.4197], ["N", 0.3333, 0.6667, 0.4197], ["N", 0.3333, 0.1667, 0.4197], ["N", 0.5, 0.5, 0.4197], ["N", 0.6667, 0.8333, 0.4197], ["N", 0.5, 0.0, 0.4197], ["N", 0.6667, 0.3333, 0.4197], ["N", 0.8333, 0.6667, 0.4197], ["N", 0.8333, 0.1667, 0.4197], ["Ga", 0.0, 0.5, 0.3779], ["Ga", 0.1667, 0.8333, 0.3779], ["Ga", 0.0, 0.0, 0.3779], ["Ga", 0.1667, 0.3333, 0.3779], ["Ga", 0.3333, 0.6667, 0.3779], ["Ga", 0.3333, 0.1667, 0.3779], ["Ga", 0.5, 0.5, 0.3779], ["Ga", 0.6667, 0.8333, 0.3779], ["Ga", 0.5, 0.0, 0.3779], ["Ga", 0.6667, 0.3333, 0.3779], ["Ga", 0.8333, 0.6667, 0.3779], ["Ga", 0.8333, 0.1667, 0.3779], ["N", 0.1667, 0.6667, 0.3642], ["N", 0.3333, 1.0, 0.3642], ["N", 0.1667, 0.1667, 0.3642], ["N", 0.3333, 0.5, 0.3642], ["N", 0.5, 0.8333, 0.3642], ["N", 0.5, 0.3333, 0.3642], ["N", 0.6667, 0.6667, 0.3642], ["N", 0.8333, 1.0, 0.3642], ["N", 0.6667, 0.1667, 0.3642], ["N", 0.8333, 0.5, 0.3642], ["N", 0.0, 0.8333, 0.3642], ["N", 1.0, 0.3333, 0.3642], ["H", 0.3333, 1.0, 0.3424], ["H", 0.1667, 0.1667, 0.3424], ["H", 0.3333, 0.5, 0.3424], ["H", 0.5, 0.8333, 0.3424], ["H", 0.6667, 0.6667, 0.3424], ["H", 0.6667, 0.1667, 0.3424], ["H", 0.8333, 0.5, 0.3424], ["H", 0.0, 0.8333, 0.3424], ["H", 1.0, 0.3333, 0.3424], ["Ga", 0.9982, 0.4968, 0.9974], ["Ga", 0.1633, 0.8323, 0.0004], ["Ga", 0.0005, 0.9997, 0.0036], ["Ga", 0.163, 0.3243, 0.0003], ["Ga", 0.3313, 0.6656, 0.9976], ["Ga", 0.3285, 0.167, 0.0015], ["Ga", 0.4994, 0.5015, 0.9992], ["Ga", 0.673, 0.8389, 0.0021], ["Ga", 0.4952, 0.0047, 0.0003], ["Ga", 0.662, 0.3325, 0.9954], ["Ga", 0.834, 0.6641, 0.0017], ["Ga", 0.8315, 0.1694, 0.0014], ["N", 0.1646, 0.6639, 0.0126], ["N", 0.3288, 0.0005, 0.0143], ["N", 0.1666, 0.1666, 0.0163], ["N", 0.3296, 0.4978, 0.0124], ["N", 0.499, 0.8348, 0.0123], ["N", 0.4988, 0.3332, 0.0127], ["N", 0.6663, 0.6677, 0.0141], ["N", 0.8353, 0.0049, 0.0154], ["N", 0.6629, 0.1689, 0.0133], ["N", 0.8306, 0.493, 0.0127], ["N", 0.9983, 0.8317, 0.0152], ["N", 0.0022, 0.3352, 0.0135], ["Ga", 0.1662, 0.6655, 0.0546], ["Ga", 0.3326, 1.0, 0.0558], ["Ga", 0.1673, 0.1674, 0.0568], ["Ga", 0.3329, 0.4999, 0.0547], ["Ga", 0.4992, 0.8332, 0.0549], ["Ga", 0.501, 0.3336, 0.0547], ["Ga", 0.6666, 0.6664, 0.0557], ["Ga", 0.8337, 0.001, 0.0564], ["Ga", 0.666, 0.1678, 0.055], ["Ga", 0.8328, 0.4976, 0.0546], ["Ga", 0.0001, 0.8328, 0.0562], ["Ga", 0.0009, 0.3344, 0.0552], ["N", 0.0, 0.5, 0.0692], ["N", 0.1667, 0.8333, 0.0692], ["N", 0.0, 0.0, 0.0692], ["N", 0.1667, 0.3333, 0.0692], ["N", 0.3333, 0.6667, 0.0692], ["N", 0.3333, 0.1667, 0.0692], ["N", 0.5, 0.5, 0.0692], ["N", 0.6667, 0.8333, 0.0692], ["N", 0.5, 0.0, 0.0692], ["N", 0.6667, 0.3333, 0.0692], ["N", 0.8333, 0.6667, 0.0692], ["N", 0.8333, 0.1667, 0.0692], ["Ga", 0.0, 0.5, 0.1111], ["Ga", 0.1667, 0.8333, 0.1111], ["Ga", 0.0, 0.0, 0.1111], ["Ga", 0.1667, 0.3333, 0.1111], ["Ga", 0.3333, 0.6667, 0.1111], ["Ga", 0.3333, 0.1667, 0.1111], ["Ga", 0.5, 0.5, 0.1111], ["Ga", 0.6667, 0.8333, 0.1111], ["Ga", 0.5, 0.0, 0.1111], ["Ga", 0.6667, 0.3333, 0.1111], ["Ga", 0.8333, 0.6667, 0.1111], ["Ga", 0.8333, 0.1667, 0.1111], ["N", 0.1667, 0.6667, 0.1248], ["N", 0.3333, 1.0, 0.1248], ["N", 0.1667, 0.1667, 0.1248], ["N", 0.3333, 0.5, 0.1248], ["N", 0.5, 0.8333, 0.1248], ["N", 0.5, 0.3333, 0.1248], ["N", 0.6667, 0.6667, 0.1248], ["N", 0.8333, 1.0, 0.1248], ["N", 0.6667, 0.1667, 0.1248], ["N", 0.8333, 0.5, 0.1248], ["N", 0.0, 0.8333, 0.1248], ["N", 1.0, 0.3333, 0.1248], ["Ga", 0.1667, 0.6667, 0.1666], ["Ga", 0.3333, 1.0, 0.1666], ["Ga", 0.1667, 0.1667, 0.1666], ["Ga", 0.3333, 0.5, 0.1666], ["Ga", 0.5, 0.8333, 0.1666], ["Ga", 0.5, 0.3333, 0.1666], ["Ga", 0.6667, 0.6667, 0.1666], ["Ga", 0.8333, 1.0, 0.1666], ["Ga", 0.6667, 0.1667, 0.1666], ["Ga", 0.8333, 0.5, 0.1666], ["Ga", 0.0, 0.8333, 0.1666], ["Ga", 1.0, 0.3333, 0.1666], ["N", 0.0, 0.5, 0.1803], ["N", 0.1667, 0.8333, 0.1803], ["N", 0.0, 0.0, 0.1803], ["N", 0.1667, 0.3333, 0.1803], ["N", 0.3333, 0.6667, 0.1803], ["N", 0.3333, 0.1667, 0.1803], ["N", 0.5, 0.5, 0.1803], ["N", 0.6667, 0.8333, 0.1803], ["N", 0.5, 0.0, 0.1803], ["N", 0.6667, 0.3333, 0.1803], ["N", 0.8333, 0.6667, 0.1803], ["N", 0.8333, 0.1667, 0.1803], ["Ga", 0.0, 0.5, 0.2222], ["Ga", 0.1667, 0.8333, 0.2222], ["Ga", 0.0, 0.0, 0.2222], ["Ga", 0.1667, 0.3333, 0.2222], ["Ga", 0.3333, 0.6667, 0.2222], ["Ga", 0.3333, 0.1667, 0.2222], ["Ga", 0.5, 0.5, 0.2222], ["Ga", 0.6667, 0.8333, 0.2222], ["Ga", 0.5, 0.0, 0.2222], ["Ga", 0.6667, 0.3333, 0.2222], ["Ga", 0.8333, 0.6667, 0.2222], ["Ga", 0.8333, 0.1667, 0.2222], ["N", 0.1667, 0.6667, 0.2359], ["N", 0.3333, 1.0, 0.2359], ["N", 0.1667, 0.1667, 0.2359], ["N", 0.3333, 0.5, 0.2359], ["N", 0.5, 0.8333, 0.2359], ["N", 0.5, 0.3333, 0.2359], ["N", 0.6667, 0.6667, 0.2359], ["N", 0.8333, 1.0, 0.2359], ["N", 0.6667, 0.1667, 0.2359], ["N", 0.8333, 0.5, 0.2359], ["N", 0.0, 0.8333, 0.2359], ["N", 1.0, 0.3333, 0.2359], ["H", 0.3333, 1.0, 0.2577], ["H", 0.1667, 0.1667, 0.2577], ["H", 0.3333, 0.5, 0.2577], ["H", 0.5, 0.8333, 0.2577], ["H", 0.6667, 0.6667, 0.2577], ["H", 0.6667, 0.1667, 0.2577], ["H", 0.8333, 0.5, 0.2577], ["H", 0.0, 0.8333, 0.2577], ["H", 1.0, 0.3333, 0.2577], ["O", 0.9412, 0.0029, 0.7944], ["Y", 0.1801, 0.4677, 0.9339], ["Y", 0.3087, 0.0024, 0.9342], ["O", 0.7709, 0.9458, 0.6874], ["Y", 0.7996, 0.3074, 0.9282], ["O", 0.8354, 0.1876, 0.9627], ["O", 0.161, 0.8348, 0.9616], ["Y", 0.7549, 0.3291, 0.7321], ["O", 0.3549, 0.6594, 0.6377], ["O", 0.7432, 0.1254, 0.7674], ["O", 0.7023, 0.0633, 0.9114], ["O", 0.5393, 0.1274, 0.7514], ["B", 0.6442, 0.671, 0.8334], ["O", 0.3416, 0.668, 0.9578], ["Y", 0.1597, 0.309, 0.8743], ["O", 0.3228, 0.2125, 0.7341], ["O", 0.6671, 0.747, 0.8573], ["Y", 0.0701, 0.9148, 0.8119], ["Y", 0.6499, 0.936, 0.8719], ["O", 0.0619, 0.5515, 0.6408], ["O", 0.1658, 0.1214, 0.8569], ["O", 0.0033, 0.4908, 0.9566], ["Y", 0.5859, 0.555, 0.7277], ["Y", 0.7905, 0.6108, 0.8753], ["O", 0.3342, 0.4637, 0.8461], ["O", 0.3221, 0.2867, 0.6856], ["Y", 0.5588, 0.4281, 0.6622], ["Y", 0.1879, 0.5311, 0.7258], ["O", 0.7854, 0.1546, 0.6389], ["O", 0.2172, 0.7697, 0.7487], ["O", 0.6451, 0.3255, 0.9557], ["Y", 0.9003, 0.0837, 0.9345], ["O", 0.9604, 0.32, 0.8106], ["O", 0.5926, 0.7764, 0.9093], ["O", 0.6032, 0.7032, 0.8076], ["O", 0.1821, 0.4584, 0.7714], ["Y", 0.3038, 0.9903, 0.7289], ["O", 0.9679, 0.7871, 0.8507], ["O", 0.6814, 0.3434, 0.6403], ["O", 0.5256, 0.919, 0.7719], ["O", 0.1629, 0.8712, 0.6388], ["B", 0.1522, 0.1453, 0.9519], ["O", 0.4367, 0.8129, 0.8676], ["O", 0.703, 0.8677, 0.9626], ["O", 0.2525, 0.0049, 0.7795], ["O", 0.3805, 0.997, 0.6865], ["O", 0.775, 0.2581, 0.691], ["Y", 0.0301, 0.5269, 0.7876], ["Y", 0.5309, 0.8684, 0.9416], ["O", 0.4343, 0.4651, 0.6356], ["Y", 0.2625, 0.4569, 0.6638], ["O", 0.3137, 0.3993, 0.9074], ["Y", 0.4426, 0.6009, 0.8826], ["Y", 0.7451, 0.5808, 0.7893], ["Y", 0.5861, 0.1362, 0.6607], ["O", 0.5144, 0.5116, 0.9604], ["O", 0.5264, 0.215, 0.8189], ["Y", 0.2158, 0.056, 0.6657], ["Y", 0.3626, 0.5015, 0.8009], ["O", 0.4711, 0.008, 0.9609], ["Y", 0.8783, 0.4828, 0.665], ["B", 0.5987, 0.0535, 0.7618], ["O", 0.3271, 0.6704, 0.6927], ["Y", 0.4113, 0.2346, 0.7792], ["O", 0.9967, 0.2783, 0.9083], ["Y", 0.7311, 0.229, 0.8101], ["Y", 0.5651, 0.7979, 0.6675], ["O", 0.6007, 0.5282, 0.9016], ["Y", 0.0622, 0.9364, 0.8856], ["Y", 0.8503, 0.7989, 0.669], ["O", 0.5203, 0.465, 0.7748], ["O", 0.7012, 0.0301, 0.8283], ["Y", 0.001, 0.6753, 0.9339], ["O", 0.004, 0.0038, 0.6462], ["O", 0.2176, 0.5658, 0.8913], ["O", 0.2921, 0.164, 0.961], ["O", 0.8826, 0.7784, 0.909], ["O", 0.9859, 0.7107, 0.7895], ["O", 0.7803, 0.4078, 0.7828], ["Y", 0.2671, 0.7747, 0.6589], ["O", 0.9754, 0.5058, 0.7399], ["O", 0.7022, 0.8088, 0.6359], ["Y", 0.9895, 0.7257, 0.7346], ["O", 0.8675, 0.5016, 0.9021], ["O", 0.8456, 0.6631, 0.9631], ["O", 0.3462, 0.4382, 0.7236], ["O", 0.0815, 0.3629, 0.6957], ["Y", 0.9237, 0.162, 0.6708], ["Y", 0.4675, 0.3483, 0.9282], ["O", 0.4267, 0.1628, 0.8994], ["O", 0.0273, 0.0299, 0.9652], ["O", 0.2525, 0.271, 0.7989], ["O", 0.1771, 0.8388, 0.9012], ["O", 0.1103, 0.2913, 0.6389], ["O", 0.4043, 0.1782, 0.6399], ["O", 0.7803, 0.6958, 0.7498], ["O", 0.6668, 0.5592, 0.8339], ["O", 0.1533, 0.2804, 0.9601], ["O", 0.2652, 0.9279, 0.8364], ["B", 0.326, 0.309, 0.7149], ["O", 0.4867, 0.936, 0.6393], ["Y", 0.3766, 0.1382, 0.8538], ["Y", 0.2217, 0.7295, 0.8624], ["Y", 0.6935, 0.6858, 0.9378], ["O", 0.2182, 0.6577, 0.8158], ["O", 0.1294, 0.1063, 0.9214], ["O", 0.9081, 0.6471, 0.6933], ["Y", 0.3134, 0.8513, 0.7915], ["Y", 0.0561, 0.2298, 0.7837], ["O", 0.1072, 0.9258, 0.7081], ["Y", 0.7203, 0.923, 0.7925], ["O", 0.7975, 0.6155, 0.6408], ["O", 0.6083, 0.6346, 0.6849], ["O", 0.6263, 0.3995, 0.7104]]}, "structure_after_r2scan": {"lattice_angstrom": [[9.567, 5.524, 0.0], [-9.567, 5.524, 0.0], [0.0, 0.0, 46.761]], "sites_fractional": [["Ga", 0.0136, 0.502, 0.6013], ["Ga", 0.1643, 0.8356, 0.6003], ["Ga", 0.0012, 0.9969, 0.6045], ["Ga", 0.1578, 0.3178, 0.5998], ["Ga", 0.3381, 0.6638, 0.5982], ["Ga", 0.3466, 0.1666, 0.6009], ["Ga", 0.4913, 0.4971, 0.5986], ["Ga", 0.6747, 0.8274, 0.5985], ["Ga", 0.4986, 0.9844, 0.5999], ["Ga", 0.6706, 0.3315, 0.5997], ["Ga", 0.8268, 0.6545, 0.6009], ["Ga", 0.8297, 0.1634, 0.6005], ["N", 0.1723, 0.6718, 0.5865], ["N", 0.3369, 0.996, 0.5866], ["N", 0.1714, 0.1567, 0.5879], ["N", 0.3223, 0.4899, 0.5852], ["N", 0.5069, 0.8268, 0.585], ["N", 0.5056, 0.3355, 0.5863], ["N", 0.664, 0.6558, 0.5851], ["N", 0.8402, 0.0013, 0.5872], ["N", 0.6606, 0.1596, 0.5867], ["N", 0.8408, 0.4951, 0.587], ["N", 0.9933, 0.8283, 0.588], ["N", 0.9973, 0.3294, 0.5864], ["Ga", 0.167, 0.6675, 0.5447], ["Ga", 0.334, 0.9996, 0.5448], ["Ga", 0.167, 0.1644, 0.5455], ["Ga", 0.3315, 0.4984, 0.544], ["Ga", 0.5012, 0.8329, 0.5439], ["Ga", 0.5008, 0.3336, 0.5446], ["Ga", 0.6665, 0.665, 0.5441], ["Ga", 0.8354, 0.0008, 0.5452], ["Ga", 0.6657, 0.1656, 0.5448], ["Ga", 0.8348, 0.4997, 0.545], ["Ga", 0.9985, 0.8332, 0.5456], ["Ga", 0.9995, 0.3333, 0.5448], ["N", 0.0, 0.5, 0.5308], ["N", 0.1667, 0.8333, 0.5308], ["N", 0.0, 0.0, 0.5308], ["N", 0.1667, 0.3333, 0.5308], ["N", 0.3333, 0.6667, 0.5308], ["N", 0.3333, 0.1667, 0.5308], ["N", 0.5, 0.5, 0.5308], ["N", 0.6667, 0.8333, 0.5308], ["N", 0.5, 0.0, 0.5308], ["N", 0.6667, 0.3333, 0.5308], ["N", 0.8333, 0.6667, 0.5308], ["N", 0.8333, 0.1667, 0.5308], ["Ga", 0.0, 0.5, 0.4889], ["Ga", 0.1667, 0.8333, 0.4889], ["Ga", 0.0, 0.0, 0.4889], ["Ga", 0.1667, 0.3333, 0.4889], ["Ga", 0.3333, 0.6667, 0.4889], ["Ga", 0.3333, 0.1667, 0.4889], ["Ga", 0.5, 0.5, 0.4889], ["Ga", 0.6667, 0.8333, 0.4889], ["Ga", 0.5, 0.0, 0.4889], ["Ga", 0.6667, 0.3333, 0.4889], ["Ga", 0.8333, 0.6667, 0.4889], ["Ga", 0.8333, 0.1667, 0.4889], ["N", 0.1667, 0.6667, 0.4752], ["N", 0.3333, 1.0, 0.4752], ["N", 0.1667, 0.1667, 0.4752], ["N", 0.3333, 0.5, 0.4752], ["N", 0.5, 0.8333, 0.4752], ["N", 0.5, 0.3333, 0.4752], ["N", 0.6667, 0.6667, 0.4752], ["N", 0.8333, 1.0, 0.4752], ["N", 0.6667, 0.1667, 0.4752], ["N", 0.8333, 0.5, 0.4752], ["N", 0.0, 0.8333, 0.4752], ["N", 1.0, 0.3333, 0.4752], ["Ga", 0.1667, 0.6667, 0.4334], ["Ga", 0.3333, 1.0, 0.4334], ["Ga", 0.1667, 0.1667, 0.4334], ["Ga", 0.3333, 0.5, 0.4334], ["Ga", 0.5, 0.8333, 0.4334], ["Ga", 0.5, 0.3333, 0.4334], ["Ga", 0.6667, 0.6667, 0.4334], ["Ga", 0.8333, 1.0, 0.4334], ["Ga", 0.6667, 0.1667, 0.4334], ["Ga", 0.8333, 0.5, 0.4334], ["Ga", 0.0, 0.8333, 0.4334], ["Ga", 1.0, 0.3333, 0.4334], ["N", 0.0, 0.5, 0.4197], ["N", 0.1667, 0.8333, 0.4197], ["N", 0.0, 0.0, 0.4197], ["N", 0.1667, 0.3333, 0.4197], ["N", 0.3333, 0.6667, 0.4197], ["N", 0.3333, 0.1667, 0.4197], ["N", 0.5, 0.5, 0.4197], ["N", 0.6667, 0.8333, 0.4197], ["N", 0.5, 0.0, 0.4197], ["N", 0.6667, 0.3333, 0.4197], ["N", 0.8333, 0.6667, 0.4197], ["N", 0.8333, 0.1667, 0.4197], ["Ga", 0.0, 0.5, 0.3779], ["Ga", 0.1667, 0.8333, 0.3779], ["Ga", 0.0, 0.0, 0.3779], ["Ga", 0.1667, 0.3333, 0.3779], ["Ga", 0.3333, 0.6667, 0.3779], ["Ga", 0.3333, 0.1667, 0.3779], ["Ga", 0.5, 0.5, 0.3779], ["Ga", 0.6667, 0.8333, 0.3779], ["Ga", 0.5, 0.0, 0.3779], ["Ga", 0.6667, 0.3333, 0.3779], ["Ga", 0.8333, 0.6667, 0.3779], ["Ga", 0.8333, 0.1667, 0.3779], ["N", 0.1667, 0.6667, 0.3642], ["N", 0.3333, 1.0, 0.3642], ["N", 0.1667, 0.1667, 0.3642], ["N", 0.3333, 0.5, 0.3642], ["N", 0.5, 0.8333, 0.3642], ["N", 0.5, 0.3333, 0.3642], ["N", 0.6667, 0.6667, 0.3642], ["N", 0.8333, 1.0, 0.3642], ["N", 0.6667, 0.1667, 0.3642], ["N", 0.8333, 0.5, 0.3642], ["N", 0.0, 0.8333, 0.3642], ["N", 1.0, 0.3333, 0.3642], ["H", 0.3333, 1.0, 0.3424], ["H", 0.1667, 0.1667, 0.3424], ["H", 0.3333, 0.5, 0.3424], ["H", 0.5, 0.8333, 0.3424], ["H", 0.6667, 0.6667, 0.3424], ["H", 0.6667, 0.1667, 0.3424], ["H", 0.8333, 0.5, 0.3424], ["H", 0.0, 0.8333, 0.3424], ["H", 1.0, 0.3333, 0.3424], ["Ga", 0.9984, 0.5024, 0.9974], ["Ga", 0.164, 0.8366, 0.9999], ["Ga", 0.0007, 0.0037, 0.0033], ["Ga", 0.1638, 0.3288, 0.0], ["Ga", 0.3321, 0.6703, 0.9978], ["Ga", 0.3291, 0.1711, 0.0016], ["Ga", 0.4989, 0.5047, 0.9986], ["Ga", 0.674, 0.8423, 0.0016], ["Ga", 0.4945, 0.0099, 0.9997], ["Ga", 0.6617, 0.3365, 0.9957], ["Ga", 0.8335, 0.6685, 0.0007], ["Ga", 0.8314, 0.1733, 0.0013], ["N", 0.1653, 0.6687, 0.0125], ["N", 0.3287, 0.0042, 0.0142], ["N", 0.1669, 0.1707, 0.0161], ["N", 0.3302, 0.5019, 0.0122], ["N", 0.5004, 0.8399, 0.0117], ["N", 0.4987, 0.3375, 0.0126], ["N", 0.6658, 0.6705, 0.0136], ["N", 0.8354, 0.0082, 0.0151], ["N", 0.6627, 0.1723, 0.0132], ["N", 0.8313, 0.4985, 0.0124], ["N", 0.9982, 0.8352, 0.0147], ["N", 0.0026, 0.3395, 0.0131], ["Ga", 0.1661, 0.6662, 0.0546], ["Ga", 0.3325, 0.0003, 0.0557], ["Ga", 0.1673, 0.1678, 0.0568], ["Ga", 0.333, 0.5002, 0.0546], ["Ga", 0.4994, 0.8341, 0.0547], ["Ga", 0.5009, 0.3342, 0.0547], ["Ga", 0.6665, 0.6666, 0.0554], ["Ga", 0.8335, 0.0013, 0.0563], ["Ga", 0.6657, 0.168, 0.055], ["Ga", 0.8329, 0.4986, 0.0545], ["Ga", 0.9999, 0.833, 0.0559], ["Ga", 0.0011, 0.335, 0.0551], ["N", 0.0, 0.5, 0.0692], ["N", 0.1667, 0.8333, 0.0692], ["N", 0.0, 0.0, 0.0692], ["N", 0.1667, 0.3333, 0.0692], ["N", 0.3333, 0.6667, 0.0692], ["N", 0.3333, 0.1667, 0.0692], ["N", 0.5, 0.5, 0.0692], ["N", 0.6667, 0.8333, 0.0692], ["N", 0.5, 0.0, 0.0692], ["N", 0.6667, 0.3333, 0.0692], ["N", 0.8333, 0.6667, 0.0692], ["N", 0.8333, 0.1667, 0.0692], ["Ga", 0.0, 0.5, 0.1111], ["Ga", 0.1667, 0.8333, 0.1111], ["Ga", 0.0, 0.0, 0.1111], ["Ga", 0.1667, 0.3333, 0.1111], ["Ga", 0.3333, 0.6667, 0.1111], ["Ga", 0.3333, 0.1667, 0.1111], ["Ga", 0.5, 0.5, 0.1111], ["Ga", 0.6667, 0.8333, 0.1111], ["Ga", 0.5, 0.0, 0.1111], ["Ga", 0.6667, 0.3333, 0.1111], ["Ga", 0.8333, 0.6667, 0.1111], ["Ga", 0.8333, 0.1667, 0.1111], ["N", 0.1667, 0.6667, 0.1248], ["N", 0.3333, 1.0, 0.1248], ["N", 0.1667, 0.1667, 0.1248], ["N", 0.3333, 0.5, 0.1248], ["N", 0.5, 0.8333, 0.1248], ["N", 0.5, 0.3333, 0.1248], ["N", 0.6667, 0.6667, 0.1248], ["N", 0.8333, 1.0, 0.1248], ["N", 0.6667, 0.1667, 0.1248], ["N", 0.8333, 0.5, 0.1248], ["N", 0.0, 0.8333, 0.1248], ["N", 1.0, 0.3333, 0.1248], ["Ga", 0.1667, 0.6667, 0.1666], ["Ga", 0.3333, 1.0, 0.1666], ["Ga", 0.1667, 0.1667, 0.1666], ["Ga", 0.3333, 0.5, 0.1666], ["Ga", 0.5, 0.8333, 0.1666], ["Ga", 0.5, 0.3333, 0.1666], ["Ga", 0.6667, 0.6667, 0.1666], ["Ga", 0.8333, 1.0, 0.1666], ["Ga", 0.6667, 0.1667, 0.1666], ["Ga", 0.8333, 0.5, 0.1666], ["Ga", 0.0, 0.8333, 0.1666], ["Ga", 1.0, 0.3333, 0.1666], ["N", 0.0, 0.5, 0.1803], ["N", 0.1667, 0.8333, 0.1803], ["N", 0.0, 0.0, 0.1803], ["N", 0.1667, 0.3333, 0.1803], ["N", 0.3333, 0.6667, 0.1803], ["N", 0.3333, 0.1667, 0.1803], ["N", 0.5, 0.5, 0.1803], ["N", 0.6667, 0.8333, 0.1803], ["N", 0.5, 0.0, 0.1803], ["N", 0.6667, 0.3333, 0.1803], ["N", 0.8333, 0.6667, 0.1803], ["N", 0.8333, 0.1667, 0.1803], ["Ga", 0.0, 0.5, 0.2222], ["Ga", 0.1667, 0.8333, 0.2222], ["Ga", 0.0, 0.0, 0.2222], ["Ga", 0.1667, 0.3333, 0.2222], ["Ga", 0.3333, 0.6667, 0.2222], ["Ga", 0.3333, 0.1667, 0.2222], ["Ga", 0.5, 0.5, 0.2222], ["Ga", 0.6667, 0.8333, 0.2222], ["Ga", 0.5, 0.0, 0.2222], ["Ga", 0.6667, 0.3333, 0.2222], ["Ga", 0.8333, 0.6667, 0.2222], ["Ga", 0.8333, 0.1667, 0.2222], ["N", 0.1667, 0.6667, 0.2359], ["N", 0.3333, 1.0, 0.2359], ["N", 0.1667, 0.1667, 0.2359], ["N", 0.3333, 0.5, 0.2359], ["N", 0.5, 0.8333, 0.2359], ["N", 0.5, 0.3333, 0.2359], ["N", 0.6667, 0.6667, 0.2359], ["N", 0.8333, 1.0, 0.2359], ["N", 0.6667, 0.1667, 0.2359], ["N", 0.8333, 0.5, 0.2359], ["N", 0.0, 0.8333, 0.2359], ["N", 1.0, 0.3333, 0.2359], ["H", 0.3333, 1.0, 0.2577], ["H", 0.1667, 0.1667, 0.2577], ["H", 0.3333, 0.5, 0.2577], ["H", 0.5, 0.8333, 0.2577], ["H", 0.6667, 0.6667, 0.2577], ["H", 0.6667, 0.1667, 0.2577], ["H", 0.8333, 0.5, 0.2577], ["H", 0.0, 0.8333, 0.2577], ["H", 1.0, 0.3333, 0.2577], ["O", 0.9726, 0.0162, 0.7953], ["Y", 0.1807, 0.4818, 0.9343], ["Y", 0.3032, 0.0131, 0.9331], ["O", 0.7726, 0.9369, 0.6866], ["Y", 0.8023, 0.3236, 0.9297], ["O", 0.8331, 0.1916, 0.9626], ["O", 0.1598, 0.8439, 0.961], ["Y", 0.7801, 0.323, 0.7329], ["O", 0.3543, 0.6673, 0.6374], ["O", 0.7648, 0.1429, 0.7727], ["O", 0.7012, 0.0631, 0.9114], ["O", 0.563, 0.129, 0.7513], ["B", 0.6442, 0.6733, 0.8314], ["O", 0.3403, 0.6763, 0.9578], ["Y", 0.1203, 0.3529, 0.8717], ["O", 0.3478, 0.2082, 0.7358], ["O", 0.6574, 0.7477, 0.8551], ["Y", 0.0827, 0.9029, 0.8096], ["Y", 0.6474, 0.9363, 0.8726], ["O", 0.059, 0.528, 0.6409], ["O", 0.1185, 0.1609, 0.8537], ["O", 0.0009, 0.5028, 0.9563], ["Y", 0.6097, 0.5397, 0.7271], ["Y", 0.7855, 0.6234, 0.8747], ["O", 0.3204, 0.4736, 0.8413], ["O", 0.3282, 0.2833, 0.6885], ["Y", 0.5415, 0.4043, 0.6624], ["Y", 0.2013, 0.5087, 0.7284], ["O", 0.7971, 0.158, 0.639], ["O", 0.2456, 0.7685, 0.7485], ["O", 0.6472, 0.3344, 0.9563], ["Y", 0.9004, 0.0922, 0.934], ["O", 0.9874, 0.3429, 0.8268], ["O", 0.5703, 0.7733, 0.9084], ["O", 0.6244, 0.7115, 0.804], ["O", 0.198, 0.4459, 0.7792], ["Y", 0.3233, 0.99, 0.7295], ["O", 0.9539, 0.7896, 0.8472], ["O", 0.6777, 0.335, 0.6406], ["O", 0.555, 0.9269, 0.7738], ["O", 0.1707, 0.8667, 0.6396], ["B", 0.1516, 0.1517, 0.9517], ["O", 0.4361, 0.8221, 0.8624], ["O", 0.7037, 0.8711, 0.9618], ["O", 0.2806, 1.0, 0.7805], ["O", 0.3977, 0.0016, 0.6867], ["O", 0.7935, 0.2465, 0.6925], ["Y", 0.0452, 0.5224, 0.7916], ["Y", 0.5323, 0.8778, 0.9422], ["O", 0.4434, 0.4812, 0.6371], ["Y", 0.2519, 0.4615, 0.6614], ["O", 0.2973, 0.4139, 0.9044], ["Y", 0.4316, 0.6058, 0.8792], ["Y", 0.7685, 0.587, 0.7903], ["Y", 0.6058, 0.1349, 0.6627], ["O", 0.5065, 0.5174, 0.9595], ["O", 0.5408, 0.2066, 0.8225], ["Y", 0.2173, 0.0537, 0.6669], ["Y", 0.4007, 0.4929, 0.7985], ["O", 0.4666, 0.0148, 0.9601], ["Y", 0.8779, 0.4802, 0.6647], ["B", 0.6248, 0.0642, 0.7649], ["O", 0.3236, 0.653, 0.6932], ["Y", 0.449, 0.2262, 0.7801], ["O", 0.9875, 0.2964, 0.91], ["Y", 0.7535, 0.2401, 0.8181], ["Y", 0.5696, 0.7804, 0.668], ["O", 0.5876, 0.5322, 0.8995], ["Y", 0.0666, 0.9596, 0.8807], ["Y", 0.8562, 0.7901, 0.6689], ["O", 0.5552, 0.4536, 0.7733], ["O", 0.7402, 0.0436, 0.8315], ["Y", 0.9975, 0.6904, 0.9331], ["O", 0.0083, 0.9967, 0.6462], ["O", 0.2052, 0.5805, 0.8899], ["O", 0.2911, 0.1701, 0.9612], ["O", 0.8778, 0.7998, 0.906], ["O", 0.0, 0.7092, 0.7853], ["O", 0.8075, 0.4135, 0.7891], ["Y", 0.2837, 0.7874, 0.662], ["O", 0.9957, 0.497, 0.742], ["O", 0.7059, 0.8028, 0.6356], ["Y", 0.011, 0.7171, 0.7346], ["O", 0.8629, 0.5154, 0.9017], ["O", 0.8398, 0.6739, 0.9618], ["O", 0.3644, 0.4321, 0.7285], ["O", 0.0967, 0.3529, 0.6964], ["Y", 0.9315, 0.1559, 0.6713], ["Y", 0.437, 0.3553, 0.9258], ["O", 0.4029, 0.178, 0.8966], ["O", 0.0255, 0.0404, 0.965], ["O", 0.3122, 0.2673, 0.8064], ["O", 0.1643, 0.8497, 0.9017], ["O", 0.1151, 0.2795, 0.6382], ["O", 0.3953, 0.1809, 0.6398], ["O", 0.7995, 0.6784, 0.7479], ["O", 0.6503, 0.5519, 0.833], ["O", 0.1584, 0.2915, 0.9592], ["O", 0.2389, 0.9706, 0.8454], ["B", 0.3398, 0.3032, 0.7181], ["O", 0.496, 0.9406, 0.6395], ["Y", 0.3702, 0.1915, 0.8506], ["Y", 0.223, 0.7589, 0.8643], ["Y", 0.6846, 0.689, 0.9362], ["O", 0.1965, 0.6929, 0.8189], ["O", 0.1323, 0.1143, 0.9213], ["O", 0.9317, 0.6508, 0.6924], ["Y", 0.3361, 0.8468, 0.79], ["Y", 0.0974, 0.2334, 0.8085], ["O", 0.1288, 0.9231, 0.7088], ["Y", 0.7522, 0.9416, 0.7947], ["O", 0.8119, 0.6161, 0.6398], ["O", 0.6227, 0.6262, 0.6851], ["O", 0.6543, 0.3905, 0.7069]]}, "definitions": "The barrier for holes is the channel's valence edge less the insulator's, and that for electrons is the insulator's conduction edge less the channel's. By our own rule, the glass's valence edge passes over one filled level for every 20 anions, which in oxides usually puts it 0.2 to 0.7 eV under the highest, and with nitrogen can put it further. Its conduction edge passes over up to as many empty levels that are spread over fewer than ten atoms.", "run_times": ["r²SCAN and HSE06 on the channel's crystal (4 atoms): 11 s on 16 vCPUs (Intel Xeon).", "melt, quench and vibrations of the glass with PET-MAD, 6 runs (100 atoms): 1,810 to 1,949 s each on 4 vCPUs (AMD EPYC).", "r²SCAN relaxation of the glass in the DFT code, 6 runs (100 atoms): 137 to 576 s each on 16 vCPUs (Intel Xeon).", "levels of the glass in the DFT code, once with HSE06 and twice with dielectric-dependent PBE0, 6 runs (100 atoms): 255 to 721 s each on 16 vCPUs (Intel Xeon).", "melt and quench of the insulator on the channel with PET-MAD, 10 runs (282 atoms): 1,181 to 2,729 s each on 16 vCPUs (AMD EPYC).", "r²SCAN relaxation of the stack in the DFT code, 10 runs (372 atoms): 343 to 1,846 s each on 16 vCPUs (Intel Xeon)."]}